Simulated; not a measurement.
{"series": "CHCO* → CHC* + O*, on the clean faces of conductors", "what_changes": "the face", "about": "These values are gathered from the members' own records, and the series may have further members that aren't given here. A pair of members is compared in the methods that have both. The methods disagree on it if two put it in opposite orders, each by more than any stated margin, and it's otherwise too close to tell if one is within that margin. Signs are counted likewise. A percentage is null where the mean size is within the margin. Agreement between methods doesn't show that they're right.", "quantities": [{"quantity": "the reaction's energy, in eV", "methods_and_checks": ["Plane-wave PAW DFT. rev-vdW-DF2 made the structures and vibrations, from starts that learned potentials proposed, and r²SCAN+rVV10, optB88-vdW and RPBE are single points on those structures. optB88-vdW is close kin to rev-vdW-DF2, so their agreement shows little, and RPBE has no dispersion, so it binds large fragments too weakly. A star marks what is adsorbed. Each fragment is alone in its cell on a clean face, where a film that grows is crowded and rough. Energies are electronic, with no zero-point energy unless they say so. Against 9 binding energies of H, O and small molecules on Ru, Rh and Ir, derived from measurements, the mean absolute error was 0.33 eV (29% of the mean size) in rev-vdW-DF2, 0.49 (43%) in r²SCAN+rVV10, 0.33 (29%) in optB88-vdW and 0.29 (25%) in RPBE. In rev-vdW-DF2, all of them were too strong. RPBE's error is mostly that of NH₃ and two alkanes, which it binds too weakly or not at all. In rev-vdW-DF2, 7 differences between them of over 0.2 eV (0.61 on average) were 25% off, and 100% had the right sign. So rev-vdW-DF2 missed our pass mark (0.2 eV and 25%, with differences under 50% off and 85% right in sign). Trends between faces are barely tested. No measured case had a halogen, a precursor or a large ligand, or was on Mo or a compound."], "members": [{"member": "Co(0001)", "rev-vdW-DF2": -0.42, "r²SCAN+rVV10": -0.45, "optB88-vdW": -0.45, "RPBE": -0.21}, {"member": "Cu(111)", "rev-vdW-DF2": 0.97, "r²SCAN+rVV10": 0.61, "optB88-vdW": 1.01, "RPBE": 1.4}, {"member": "Ir(100)", "rev-vdW-DF2": -0.01, "r²SCAN+rVV10": -0.12, "optB88-vdW": 0.01, "RPBE": 0.21}, {"member": "Ir(111)", "rev-vdW-DF2": 0.66, "r²SCAN+rVV10": 0.48, "optB88-vdW": 0.74, "RPBE": 0.95}, {"member": "Ir(211)", "rev-vdW-DF2": -0.58, "r²SCAN+rVV10": -0.6, "optB88-vdW": -0.57, "RPBE": -0.64}, {"member": "Mo(110)", "rev-vdW-DF2": -1.95, "r²SCAN+rVV10": -2.12, "optB88-vdW": -1.99, "RPBE": -1.78}, {"member": "Mo(111)", "rev-vdW-DF2": -1.09, "r²SCAN+rVV10": -1.16, "optB88-vdW": -1.09, "RPBE": -0.86}, {"member": "Mo(321)", "rev-vdW-DF2": -1.64, "r²SCAN+rVV10": -1.82, "optB88-vdW": -1.66, "RPBE": -1.57}, {"member": "Ni(111)", "rev-vdW-DF2": -0.09, "r²SCAN+rVV10": -0.19, "optB88-vdW": -0.12, "RPBE": 0.1}, {"member": "Pt(111)", "rev-vdW-DF2": 1.59, "r²SCAN+rVV10": 1.31, "optB88-vdW": 1.7, "RPBE": 2.02}, {"member": "Rh(100)", "rev-vdW-DF2": -0.13, "r²SCAN+rVV10": -0.32, "optB88-vdW": -0.08, "RPBE": 0.15}, {"member": "Rh(111)", "rev-vdW-DF2": 0.22, "r²SCAN+rVV10": 0.03, "optB88-vdW": 0.32, "RPBE": 0.56}, {"member": "Rh(211)", "rev-vdW-DF2": -0.33, "r²SCAN+rVV10": -0.32, "optB88-vdW": -0.32, "RPBE": -0.39}, {"member": "Ru(0001)", "rev-vdW-DF2": -0.84, "r²SCAN+rVV10": -0.98, "optB88-vdW": -0.85, "RPBE": -0.65}, {"member": "Ru(10-11)", "rev-vdW-DF2": -0.94, "r²SCAN+rVV10": -0.98, "optB88-vdW": -0.91, "RPBE": -0.93}, {"member": "Ru(10-15)", "rev-vdW-DF2": -1.26, "r²SCAN+rVV10": -1.32, "optB88-vdW": -1.24, "RPBE": -1.25}, {"member": "W(110)", "rev-vdW-DF2": -2.06, "r²SCAN+rVV10": -2.32, "optB88-vdW": -2.06, "RPBE": -1.9}], "agreement": {"margin": 0.05, "all methods but RPBE": {"on_each_member's_sign": {"agree": 15, "disagree": 0, "too_close_to_tell": 2}, "on_each_pair's_order": {"agree": 133, "disagree": 0, "too_close_to_tell": 3}}, "all methods": {"on_each_member's_sign": {"agree": 13, "disagree": 3, "too_close_to_tell": 1}, "on_each_pair's_order": {"agree": 130, "disagree": 2, "too_close_to_tell": 4}}, "r²SCAN+rVV10 against rev-vdW-DF2": {"on_each_member's_sign": {"agree": 15, "disagree": 0, "too_close_to_tell": 2}, "on_each_pair's_order": {"agree": 133, "disagree": 0, "too_close_to_tell": 3}, "mean_difference": -0.139, "mean_absolute_difference_as_percent_of_the_mean_size": 16.2, "mean_absolute_difference_in_changes_between_members_as_percent_of_their_mean_size": 10.1}, "optB88-vdW against rev-vdW-DF2": {"on_each_member's_sign": {"agree": 16, "disagree": 0, "too_close_to_tell": 1}, "on_each_pair's_order": {"agree": 135, "disagree": 0, "too_close_to_tell": 1}, "mean_difference": 0.02, "mean_absolute_difference_as_percent_of_the_mean_size": 4.1, "mean_absolute_difference_in_changes_between_members_as_percent_of_their_mean_size": 4.4}, "RPBE against rev-vdW-DF2": {"on_each_member's_sign": {"agree": 14, "disagree": 2, "too_close_to_tell": 1}, "on_each_pair's_order": {"agree": 132, "disagree": 2, "too_close_to_tell": 2}, "mean_difference": 0.183, "mean_absolute_difference_as_percent_of_the_mean_size": 22.7, "mean_absolute_difference_in_changes_between_members_as_percent_of_their_mean_size": 15.0}}}, {"quantity": "the barrier, as the rise from the reactants to the highest of them, the top and the products, in eV", "methods_and_checks": ["Plane-wave PAW DFT. rev-vdW-DF2 made the structures and vibrations, from starts that learned potentials proposed, and r²SCAN+rVV10, optB88-vdW and RPBE are single points on those structures. optB88-vdW is close kin to rev-vdW-DF2, so their agreement shows little, and RPBE has no dispersion, so it binds large fragments too weakly. A star marks what is adsorbed. Each fragment is alone in its cell on a clean face, where a film that grows is crowded and rough. Energies are electronic, with no zero-point energy unless they say so. Against 15 barriers of small molecules on Ru, Rh, Ir and NiAl, derived from measurements (three are those of functionals that match molecular beams, one of them RPBE), the mean absolute error was 0.41 eV (46% of the mean size) in rev-vdW-DF2, 0.50 (55%) in r²SCAN+rVV10, 0.35 (39%) in optB88-vdW and 0.16 (18%) in RPBE. On average rev-vdW-DF2 put the 7 from the gas 0.56 eV (77%) too low, the 5 splittings on the surface 0.29 eV (31%) too low and the 3 recombinations 0.28 eV (22%) too high. In rev-vdW-DF2, 29 differences between them of over 0.2 eV (0.87 on average) were 58% off, and 86% had the right sign. So rev-vdW-DF2 missed our pass mark (0.2 eV and 25%, with differences under 50% off and 85% right in sign). RPBE met it. Trends between faces are barely tested. No measured case had a halogen, a precursor or a large ligand, or was on Mo or a silicide."], "members": [{"member": "Co(0001)", "rev-vdW-DF2": 1.45, "r²SCAN+rVV10": 1.56, "optB88-vdW": 1.44, "RPBE": 1.63}, {"member": "Cu(111)", "rev-vdW-DF2": 2.31, "r²SCAN+rVV10": 2.19, "optB88-vdW": 2.33, "RPBE": 2.72}, {"member": "Ir(100)", "rev-vdW-DF2": 1.57, "r²SCAN+rVV10": 1.57, "optB88-vdW": 1.54, "RPBE": 1.78}, {"member": "Ir(111)", "rev-vdW-DF2": 1.98, "r²SCAN+rVV10": 1.96, "optB88-vdW": 2.03, "RPBE": 2.25}, {"member": "Ir(211)", "rev-vdW-DF2": 1.63, "r²SCAN+rVV10": 1.64, "optB88-vdW": 1.62, "RPBE": 1.73}, {"member": "Mo(110)", "rev-vdW-DF2": 0.73, "r²SCAN+rVV10": 0.73, "optB88-vdW": 0.73, "RPBE": 0.9}, {"member": "Mo(111)", "rev-vdW-DF2": 0.76, "r²SCAN+rVV10": 0.86, "optB88-vdW": 0.74, "RPBE": 0.72}, {"member": "Mo(321)", "rev-vdW-DF2": 0.36, "r²SCAN+rVV10": 0.34, "optB88-vdW": 0.35, "RPBE": 0.45}, {"member": "Ni(111)", "rev-vdW-DF2": 1.71, "r²SCAN+rVV10": 1.78, "optB88-vdW": 1.7, "RPBE": 1.88}, {"member": "Pt(111)", "rev-vdW-DF2": 2.82, "r²SCAN+rVV10": 2.73, "optB88-vdW": 2.91, "RPBE": 3.2}, {"member": "Rh(100)", "rev-vdW-DF2": 1.77, "r²SCAN+rVV10": 1.76, "optB88-vdW": 1.82, "RPBE": 1.97}, {"member": "Rh(111)", "rev-vdW-DF2": 1.83, "r²SCAN+rVV10": 1.81, "optB88-vdW": 1.88, "RPBE": 2.13}, {"member": "Rh(211)", "rev-vdW-DF2": 1.42, "r²SCAN+rVV10": 1.48, "optB88-vdW": 1.44, "RPBE": 1.54}, {"member": "Ru(0001)", "rev-vdW-DF2": 1.3, "r²SCAN+rVV10": 1.39, "optB88-vdW": 1.25, "RPBE": 1.41}, {"member": "Ru(10-11)", "rev-vdW-DF2": 0.78, "r²SCAN+rVV10": 0.88, "optB88-vdW": 0.72, "RPBE": 0.79}, {"member": "Ru(10-15)", "rev-vdW-DF2": 0.64, "r²SCAN+rVV10": 0.7, "optB88-vdW": 0.69, "RPBE": 0.77}, {"member": "W(110)", "rev-vdW-DF2": 0.77, "r²SCAN+rVV10": 0.82, "optB88-vdW": 0.76, "RPBE": 0.91}], "agreement": {"margin": 0.05, "all methods but RPBE": {"on_each_member's_sign": {"agree": 17, "disagree": 0}, "on_each_pair's_order": {"agree": 122, "disagree": 0, "too_close_to_tell": 14}}, "all methods": {"on_each_member's_sign": {"agree": 17, "disagree": 0}, "on_each_pair's_order": {"agree": 121, "disagree": 3, "too_close_to_tell": 12}}, "r²SCAN+rVV10 against rev-vdW-DF2": {"on_each_member's_sign": {"agree": 17, "disagree": 0}, "on_each_pair's_order": {"agree": 124, "disagree": 0, "too_close_to_tell": 12}, "mean_difference": 0.0218, "mean_absolute_difference_as_percent_of_the_mean_size": 3.9, "mean_absolute_difference_in_changes_between_members_as_percent_of_their_mean_size": 10.0}, "optB88-vdW against rev-vdW-DF2": {"on_each_member's_sign": {"agree": 17, "disagree": 0}, "on_each_pair's_order": {"agree": 126, "disagree": 0, "too_close_to_tell": 10}, "mean_difference": 0.00706, "mean_absolute_difference_as_percent_of_the_mean_size": 2.3, "mean_absolute_difference_in_changes_between_members_as_percent_of_their_mean_size": 6.0}, "RPBE against rev-vdW-DF2": {"on_each_member's_sign": {"agree": 17, "disagree": 0}, "on_each_pair's_order": {"agree": 126, "disagree": 0, "too_close_to_tell": 10}, "mean_difference": 0.174, "mean_absolute_difference_as_percent_of_the_mean_size": 12.7, "mean_absolute_difference_in_changes_between_members_as_percent_of_their_mean_size": 17.5}}}]}